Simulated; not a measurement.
{"material": "amorphous La₈₅Ta₉Hf₆ oxide", "nominal_atomic_percent": {"Hf": 2.29, "La": 32.44, "O": 61.83, "Ta": 3.44}, "how_its_cells_were_made": "The learned potential PET-MAD-S 1.6 cooled 6 melts of about 100 atoms (starting temperature 3500 to 4200 K) at 79 to 730 K/ps, with its pressure corrected to DFT's, to 45% of their starting temperature, and then to 300 K in a few ps. VASP, in r²SCAN+rVV10 without spin, then relaxed each glass's atoms and volume at 0 K. Springs kept the hot anions from pairing. So fast a quench leaves more disorder than a real glass has, and the composition may really crystallise or unmix.", "cell": "Number 1 of 6. One cell's values scatter about the glass's.", "atoms_in_the_cell": {"Hf": 2, "La": 32, "O": 62, "Ta": 4}, "structure": {"method": "A learned potential's quench, last relaxed in r²SCAN+rVV10 by our DFT code.", "cubic_cell_side_angstrom": 11.665, "positions_angstrom": {"Hf": [[6.81, 10.14, 1.66], [7.04, 4.09, 9.7]], "La": [[8.55, 6.67, 0.99], [5.14, 3.99, 6.75], [4.23, 9.29, 9.42], [5.82, 9.54, 4.98], [6.3, 0.53, 10.71], [0.9, 2.18, 3.31], [6.68, 0.28, 7.34], [0.29, 6.26, 2.57], [11.04, 2.29, 8.73], [8.5, 3.21, 6.85], [4.39, 1.41, 4.51], [10.45, 6.19, 5.81], [3.81, 2.42, 9.53], [9.57, 3.85, 3.42], [0.53, 8.62, 7.76], [10.33, 5.92, 9.64], [9.43, 3.02, 0.08], [6.85, 6.04, 3.9], [3.01, 0.02, 1.01], [1.42, 4.0, 6.42], [2.55, 0.11, 7.34], [10.41, 11.44, 1.38], [1.44, 9.9, 3.9], [3.27, 7.29, 6.05], [9.43, 8.9, 4.01], [10.51, 0.05, 6.07], [5.59, 3.7, 1.01], [0.85, 8.41, 0.01], [2.84, 6.05, 9.82], [4.11, 7.93, 1.87], [7.51, 7.59, 7.69], [7.86, 0.93, 3.85]], "O": [[4.77, 5.52, 4.99], [8.32, 4.83, 5.2], [10.68, 0.96, 10.73], [1.99, 9.86, 6.25], [7.69, 7.77, 5.36], [9.39, 1.77, 2.07], [5.11, 3.27, 3.27], [8.57, 7.8, 9.87], [0.82, 10.92, 0.29], [2.29, 3.79, 10.48], [2.63, 3.93, 1.96], [4.54, 0.0, 9.06], [3.61, 2.23, 7.05], [4.5, 1.67, 0.05], [0.02, 4.47, 4.42], [1.76, 9.93, 9.71], [2.61, 0.49, 3.28], [8.58, 10.58, 2.66], [7.68, 8.73, 0.38], [9.0, 3.44, 9.25], [10.47, 9.84, 10.67], [6.46, 8.45, 2.71], [10.62, 6.88, 0.34], [9.6, 6.52, 3.29], [7.17, 2.61, 11.29], [8.08, 11.15, 0.11], [4.91, 5.69, 2.21], [2.45, 9.43, 1.74], [3.58, 7.83, 11.14], [1.02, 6.69, 6.22], [9.98, 7.27, 7.69], [11.28, 4.07, 1.67], [4.79, 11.39, 6.04], [7.72, 4.58, 2.12], [11.48, 8.67, 2.6], [6.28, 2.46, 8.6], [10.89, 4.37, 7.4], [0.65, 7.08, 9.66], [5.13, 4.44, 10.37], [11.39, 3.88, 10.68], [1.53, 5.8, 0.53], [6.94, 5.22, 7.99], [3.86, 8.7, 4.19], [9.15, 1.12, 7.63], [7.43, 10.27, 9.22], [8.0, 10.96, 5.5], [1.22, 2.0, 1.01], [0.69, 1.66, 6.62], [5.91, 11.4, 3.07], [10.92, 9.31, 5.59], [5.51, 8.64, 7.25], [1.6, 1.06, 9.56], [8.21, 5.17, 10.99], [2.54, 6.28, 3.54], [2.79, 3.38, 4.6], [11.45, 11.05, 8.27], [5.22, 10.43, 0.4], [3.29, 5.02, 7.6], [6.57, 2.04, 5.69], [2.95, 7.85, 8.26], [9.56, 2.1, 4.99], [11.46, 0.05, 3.59]], "Ta": [[1.18, 3.87, 0.37], [3.62, 4.72, 3.4], [0.41, 11.34, 10.08], [8.58, 9.55, 10.54]]}}, "density": {"method": "The volume that VASP's r²SCAN+rVV10 gave after the learned potential's quench.", "known_error": "It was 4% from the measured density (root mean square) in 45 oxide glasses and dense films.", "g_per_cm3": 6.82}, "thermal_conductivity": {"method": "Calculated by the harmonic theory of Allen and Feldman, in r²SCAN+rVV10 without spin, by our plane-wave PAW DFT code. That relaxed the cell's atoms again at its volume, to 0.003 eV/Å, and found its force constants by perturbation theory, at 500 eV and Γ. They were interpolated to 4×4×4 wavevectors, with the long-ranged forces of the Born charges. A mode's diffusivity sums its couplings to the others by the heat flux, and we gave that sum's delta function a Gaussian's standard deviation of 0.8 meV, which is four spacings of the lower half of the modes. The modes have Bose–Einstein statistics, and the structure is frozen at every temperature. Anharmonicity, the long free paths of sound waves, any electrons' heat and a film's interfaces are left out.", "known_error": "It usually reads low, and it failed its check on films. For about 55 bulk oxide glasses at room temperature, it gave a median 0.8 of the measured value, and 0.65 to 1.1 for eight in ten. About a quarter of those were measured as diffusivities, which we multiplied by our own heat capacities. For 19 oxide and nitride films the median was 0.8 too, but that range was 0.5 to 1.6, and it predicted the changes between one laboratory's films no better than assuming none. In–Zn and In–Ga–Zn oxides read 0.45 to 0.75, and no oxide of Hf or Zr could be checked. Other temperatures are nearly unchecked, and the cold values can be much lower still, as Si₃N₄'s was at 100 K.", "at_300_k_w_per_m_k": 0.771, "along_x_y_and_z_at_300_k_w_per_m_k": [0.733, 0.77, 0.808], "by_temperature_w_per_m_k": {"100 K": 0.458, "150 K": 0.593, "200 K": 0.679, "250 K": 0.734, "300 K": 0.771, "400 K": 0.813, "500 K": 0.835, "600 K": 0.848}}, "dielectric_response": {"method": "Perturbation theory in r²SCAN+rVV10 by our DFT code, on a shifted 2×2×2 mesh, with the ions' part from the harmonic modes at Γ. One soft mode can dominate that part in a cell.", "known_error": "These weren't themselves checked against measurements. In 356 oxide cells both constants were a median 2% above those of a method in VASP, whose static constant erred by about 25% against measured oxides. That one was 1.6 to 1.8 times too high for five of nine films with much La or Zr, and only 0.4 to 0.6 of the four highest measured constants, those of Nb₂O₅, SrTa₂O₆, LaLuO₃ and a bismuth borate.", "electronic_dielectric_constant": 4.43, "static_dielectric_constant": 30.9, "mean_born_charges_e": {"Hf": 4.88, "La": 4.13, "O": -2.66, "Ta": 5.74}}, "notes_on_the_results": {"remarks": ["2 of the 6 melts showed Bragg peaks at first, and ended amorphous only when cooled again, faster."]}, "run_times": ["r²SCAN+rVV10 relaxation, perturbation theory with a field and Allen–Feldman sums in our DFT code (100 atoms): 722 s on 16 vCPUs (AMD EPYC)."]}